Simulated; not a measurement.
{"formula": "MoF6", "space_group": "Im-3m", "property": "band gap", "method": {"name": "HSE06, without phonons or spin–orbit coupling, but for the values that name the coupling", "program": "dft", "known_error": "In our tests on crystals of molecules or rare-gas atoms, HSE06's gap was 2 to 4.6 eV narrower than our G₀W₀'s and 3.8 narrower than one measured band gap, though 0.3 above one edge of absorption."}, "notes": ["HSE06's band edges were sought on its k-mesh, at points where the ground state's bands lie at or near their edges, and where its own levels pointed to a narrower gap. So a place that symmetry doesn't fix is usually taken from those bands, and is only rough.", "Coordinates of k are in the reciprocal axes of the conventional cell.", "The remaining notes are on the crystal's structure and ground state.", "A real form can lie above another if it is made at high pressure or temperature. DFT can also misrank two forms, as r²SCAN puts rutile above anatase, and hcp Co above bcc."], "structure": {"cell": {"a": 6.324}, "sites": [["Mo", "2a", 0, 0, 0], ["F", "12e", 0.2891, 0, 0]], "relaxed_in": "r²SCAN+rVV10", "starting_structure": "a calculated one from the Materials Project"}, "values": {"band_gap_eV": 6.08, "gap_type": "indirect", "valence_top_at": "Γ", "conduction_bottom_at": "near k = (0.59, 0.38, 0.37)", "least_direct_gap_eV": 6.18, "least_direct_gap_at": "near k = (0.46, 0.17, 0.13)", "band_gap_with_spin_orbit_eV": 6.03}, "ground_state": {"method": "r²SCAN+rVV10", "program": "dft", "energy_above_hull_meV_per_atom": 46, "band_gap_eV": 4.72, "magnetic_order": "none"}, "notes_on_the_results": {"notes": ["The gap with spin–orbit coupling is HSE06's, less the 0.05 eV that the coupling takes from the gap in r²SCAN on this structure.", "The remaining notes are on the crystal's structure and ground state.", "The crystal lies 46 meV per atom above another structure of this formula, a measured one (COD 4343834) in space group Pnma."]}, "run_times": {"this_property": ["HSE06 single point with band energies (7 atoms, 4×4×4 k-mesh, bands at 2 k-points): 7 s on 16 vCPUs (AMD EPYC).", "r²SCAN single point, 2 runs (7 atoms): 3 s (5×5×5 k-mesh) and 4 s (7×7×7 k-mesh) on 4 vCPUs (Intel Xeon).", "r²SCAN single point with band energies, 3 runs (7 atoms, 5×5×5 k-mesh): from 3 s (bands at 30 k-points) to 3 s (bands at 12 k-points) on 4 vCPUs, summing to 9 s.", "r²SCAN+SOC single point with band energies (7 atoms, 5×5×5 k-mesh, with a search for the band edges over many further k-points): 4 s on 16 vCPUs (AMD EPYC).", "Together these used 4.0 vCPU-minutes.", "Of these, the runs added for a study of the band edges with spin–orbit coupling (methods run: r²SCAN, r²SCAN+SOC) used 2.1 vCPU-minutes.", "A calculation may also rest on runs that weren't added for it."]}}